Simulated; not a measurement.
{"formula": "TiMoGe", "space_group": "Pmmn", "property": "orbital make-up of the electronic states", "method": {"name": "r²SCAN, with Löwdin's projections of the states", "program": "our DFT code", "known_error": "In our tests on 61 crystals, our DFT code and VASP agreed within 0.05 eV on a centre and 1 point on a share nine times in ten, but another choice of orbitals often changes a share by 10 to 60% of itself, and typically moves a centre by 0.1 eV, or by 0.3 for an early metal's d and 0.7 for a metal's p."}, "notes": ["Our DFT code projects the states on free atoms' orbitals, made orthogonal by Löwdin's method, and our own script averages over energy, so counts and shares are approximate.", "A shell's centre is the mean energy of the middle 80% of its filled states, over all its element's atoms, and its marks are the means around their 10% and 90% points. Its count includes its share of the bonds, so a formally empty shell has one too.", "Energies are from the Fermi level, and states are counted down to −17 eV. A shell may have gaps between its marks, so its centre is a mean and needn't be a level. Weight in a distant band can pull a mark far out, and the centre too.", "Densities of states are of both spins, and are converged to about 5%, except beside narrow peaks and in dips. Those at the Fermi level are averaged over about 0.1 eV, so beside a steep edge they take in its tail.", "The rest of the states lies in shells that aren't named, such as most elements' outer s, or in no orbital, as between the atoms. Most metals' empty p shells aren't projected on, so their neighbours' counts and shares take in part of that weight."], "caution": "The crystal's structure or ground state is in some doubt; see the notes after the results.", "values": {"filled_shells": {"Ti 3d": {"electrons_per_atom": 2.9, "centre_eV": -1.75, "lower_mark_eV": -4.8, "upper_mark_eV": -0.3}, "Mo 4d": {"electrons_per_atom": 5.3, "centre_eV": -2.96, "lower_mark_eV": -5.5, "upper_mark_eV": -0.9}, "Ge 4s": {"electrons_per_atom": 1.3, "centre_eV": -9.49, "lower_mark_eV": -10.5, "upper_mark_eV": -5.7}, "Ge 4p": {"electrons_per_atom": 3.0, "centre_eV": -3.55, "lower_mark_eV": -5.4, "upper_mark_eV": -1.6}}, "states_at_the_fermi_level_per_eV_per_atom": 0.57, "mean_states_per_eV_per_atom_in_ranges_from_the_fermi_level": {"−1.5 to 0 eV": 0.64, "−0.3 to 0 eV": 0.52, "0 to 0.3 eV": 0.66, "0 to 1.5 eV": 0.76}, "shares_at_the_fermi_level_percent": {"Ti 3d": 54, "Mo 4d": 35, "Ge 4p": 6, "the rest": 4}, "states_at_the_fermi_level_per_eV_per_atom_of_its_element": {"Ti 3d": 0.93, "Mo 4d": 0.6, "Ge 4s": 0.008, "Ge 4p": 0.11}}, "structure": {"origin_choice": 2, "cell": {"a": 3.303, "b": 4.11, "c": 7.011}, "sites": [["Ti", "2a", 0.25, 0.25, 0.1503], ["Mo", "2b", 0.25, 0.75, 0.5133], ["Ge", "2a", 0.25, 0.25, 0.7806]], "relaxed_in": "r²SCAN", "starting_structure": "a calculated one from the Alexandria database"}, "ground_state": {"method": "r²SCAN", "program": "our DFT code", "energy_above_hull_meV_per_atom": 50, "magnetic_order": "none"}, "notes_on_the_results": {"notes": ["Within 1.5 eV of the Fermi level the density of states, per eV and atom and averaged over about 0.1 eV, is highest (1.08) at +1.05 eV. Within 1.5 eV of the Fermi level it is lowest (0.48) at −0.15 eV.", "The remaining notes are on the crystal's structure and ground state.", "The crystal lies 50 meV per atom above another structure of this formula, one built by analogy with a form of HfMoGe, in space group Pnma."]}, "run_times": {"this_property": ["Our DFT code, r²SCAN single point with density of states (6 atoms, 495 k-points, 3,200-point k-mesh for the density of states): 12 s on 16 vCPUs (AMD EPYC)."]}}